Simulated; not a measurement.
{"formula": "Sc3Pt4In", "space_group": "Pmma", "property": "plasma frequency and Fermi velocity", "method": {"name": "r²SCAN", "program": "The DFT code and BoltzTraP2 26.3.1", "known_error": "In our tests on 28 metals, its plasma frequencies missed the measured ones by 13% in the median and were mostly too high, most of all in the magnets Fe and FeSn, at 1.7 and 2.6 times the measured."}, "notes": ["BoltzTraP2 interpolated the bands from 878 irreducible k-points. The sums over the Fermi surface are at 300 K, without spin–orbit coupling. The plasma frequency is Drude's, unscreened. All electrons are taken to have one mean free path λ, which isn't calculated. Correlations that make electrons heavier are left out."], "structure": {"cell": {"a": 9.265, "b": 6.573, "c": 4.641}, "sites": [["Sc", "2a", 0, 0, 0], ["Sc", "2e", 0.25, 0, 0.4848], ["Sc", "2f", 0.25, 0.5, 0.4831], ["Pt", "4h", 0, 0.2404, 0.5], ["Pt", "4k", 0.25, 0.2417, 0.9751], ["In", "2b", 0, 0.5, 0]], "relaxed_in": "r²SCAN", "starting_structure": "a calculated one from the Alexandria database"}, "values": {"plasma_frequency_eV": 5.49, "rms_fermi_velocity_1e5_m_per_s": 6.67, "resistivity_times_mean_free_path_1e-16_ohm_m2": 11.4, "lowest_plasma_frequency_eV": 4.96, "highest_plasma_frequency_eV": 6.32, "resistivity_times_mean_free_path_along_best_axis_1e-16_ohm_m2": 8.6, "resistivity_times_mean_free_path_along_worst_axis_1e-16_ohm_m2": 13.8}, "ground_state": {"method": "r²SCAN", "program": "dft", "energy_above_hull_meV_per_atom": 17, "magnetic_order": "none"}, "notes_on_the_results": {"notes": ["The plasma frequency is 6.32 eV along b, 5.08 along c and 4.96 along a, with a root mean square of 5.49. On their own k-mesh, these sums have 0.46 states per eV and atom at the Fermi level.", "The resistivity times λ is 8.60 × 10⁻¹⁶ Ω m² along b, 13.3 along c and 13.8 along a, with a harmonic mean of 11.4.", "The remaining notes are on the crystal's structure and ground state.", "Another structure of this formula, one built by analogy with a form of Sc₃Ir₄In, in space group R-3m, lies 16 meV per atom below the crystal."]}, "run_times": {"this_property": ["r²SCAN single point with band energies, 8 runs (16 atoms, 144 k-points): from 15 s (bands at 60 k-points) to 38 s (bands at 439 k-points) on 16 vCPUs (AMD EPYC), summing to 4.0 min.", "BoltzTraP2, band interpolation and Boltzmann transport, 4 runs (16 atoms, 9 bands): from 6 s (60 irreducible k-points) to 11 s (878 irreducible k-points) on 4 vCPUs (AMD EPYC), summing to 33 s.", "Together these used 65 vCPU-minutes."]}}